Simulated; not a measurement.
{"formula": "LiP7", "space_group": "I4_1/acd", "property": "electric field gradients and quadrupole couplings", "method": {"name": "r²SCAN", "program": "dft", "known_error": "In our tests on 74 crystals, 83 quadrupole couplings of various elements lay typically 10% from the measured ones, and within 25% four times in five, though small ones can be far off."}, "notes": ["The gradients are for atoms at rest. Vzz is the tensor's principal value of largest size. A coupling is the size of eQVzz/h, for the isotope's tabulated quadrupole moment Q (Stone, IAEA, INDC(NDS)-0833, 2021). A site's number counts its element's sites in the structure's order.", "The remaining notes are on the crystal's structure and ground state.", "The gap in r²SCAN is typically 20 to 30% too narrow, by our tests."], "caution": "Some of these results are doubtful; see the notes after them.", "values": {"sites": {"Li": {"Vzz_1e21_V_per_m2": -0.112, "asymmetry": 0.04, "Vzz_axis": "towards a neighbouring P", "isotope": "7Li", "quadrupole_coupling_size_MHz": 0.108, "highest_NQR_line_MHz": 0.054}, "P1": {"Vzz_1e21_V_per_m2": -11.5, "asymmetry": 0.85}, "P2": {"Vzz_1e21_V_per_m2": -9.93, "asymmetry": 0.29}, "P3": {"Vzz_1e21_V_per_m2": -9.7, "asymmetry": 0.23}, "P4": {"Vzz_1e21_V_per_m2": -9.34, "asymmetry": 0.28}}}, "structure": {"origin_choice": 2, "cell": {"a": 13.606, "c": 14.808}, "sites": [["Li", "16f", 0.1317, 0.3817, 0.125], ["P", "16e", 0.4608, 0, 0.25], ["P", "32g", 0.0603, 0.0629, 0.3516], ["P", "32g", 0.0772, 0.0791, 0.0779], ["P", "32g", 0.1783, 0.0454, 0.9648]], "relaxed_in": "r²SCAN", "starting_structure": "a calculated one from the Materials Project"}, "ground_state": {"method": "r²SCAN", "program": "dft", "energy_above_hull_meV_per_atom": 0, "magnetic_order": "none"}, "notes_on_the_results": {"notes": ["Among the atoms of Li, Vzz lies along 4 different directions.", "Where the asymmetry is near 1, Vzz's sign and axis say little."]}, "run_times": {"this_property": ["r²SCAN single point with electric field gradients (64 atoms, 3×3×3 k-mesh): 16 s on 16 vCPUs (AMD EPYC)."]}}